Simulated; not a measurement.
{"formula": "CuMg3O4", "space_group": "Cmmm", "property": "magnetic ground state among collinear orders", "method": {"name": "r²SCAN+U (U = 3 eV on Cu)", "program": "dft", "known_error": "It can choose the wrong order, or give one to a crystal that really has none, and on three antiferromagnets of divalent Cu in our tests, r²SCAN with a U made the strongest coupling 1.3 to 1.9 times the measured one. Its competing phases and elements may have used one too. Put on one zero, their energies agreed within 0.13 meV per atom in nine of ten, but about one magnetic run in fifty ended in another state."}, "notes": ["The moments are spins alone, and a site's is that within a sphere whose radius is about 0.4 of its atom's shortest bond.", "A label such as O1 counts that element's sites, in the structure's order.", "In our tests on ten oxides and oxychlorides of divalent Cu, the gap in r²SCAN with a U missed measured ones by 0.4 eV on average, and was from 1.0 too narrow to 0.4 too wide."], "caution": "Some of these results are doubtful; see the notes after them.", "structure": {"cell": {"a": 6.064, "b": 8.175, "c": 3.021}, "sites": [["Cu", "2a", 0, 0, 0], ["Mg", "2b", 0.5, 0, 0], ["Mg", "4f", 0.25, 0.25, 0.5], ["O", "4h", 0.2665, 0, 0.5], ["O", "4i", 0, 0.2418, 0]], "relaxed_in": "r²SCAN+U (U = 3 eV on Cu)", "starting_structure": "a calculated one from the Alexandria database"}, "values": {"magnetic_order": "antiferromagnetic", "kind_of_order_is_decided_in_this_method": true, "net_moment_μB_per_formula_unit": 0.0, "site_moments_μB": {"Cu": [0.71, -0.71], "O1": [0.05, -0.05], "O2": [0.07, -0.07]}, "list_of_orders": [{"order": "the ground state's order (spins opposed in none of the Cu–Cu pairs at 3.02 Å and all at 5.09 Å)", "energy_meV_per_magnetic_atom": -4.6}, {"order": "spins opposed in none of the Cu–Cu pairs at 3.02 Å and half at 5.09 Å", "energy_meV_per_magnetic_atom": -3.7}, {"order": "spins opposed in half of the Cu–Cu pairs at 3.02 Å and half at 5.09 Å", "energy_meV_per_magnetic_atom": -2.9}, {"order": "spins opposed in all of the Cu–Cu pairs at 3.02 Å and none at 5.09 Å", "energy_meV_per_magnetic_atom": -2.7}, {"order": "parallel spins", "energy_meV_per_magnetic_atom": 0}]}, "ground_state": {"method": "r²SCAN+U", "program": "dft", "energy_above_hull_meV_per_atom": 44}, "notes_on_the_results": {"notes": ["By their coarse meshes of k-points, the list's energies can be several meV off.", "Spins are parallel out to 3.02 Å, and opposed in all of the Cu–Cu pairs at 5.09 Å and in all at 5.92 Å. The spins form alternating (010) layers, 4.1 Å apart.", "This is the lowest state found from eight collinear starts. The list's distances and energies, per Cu, are from rougher runs with fewer k-points, on the structure relaxed from parallel spins. With the full k-points, and relaxed only where that promised a gain, this state lies 4.6 meV per Cu below parallel spins. Relaxing this order promised next to no gain, so its structure is the one to which the parallel start relaxed. The list leaves out further states, from −1.2 up.", "The electrons with a U may settle in several states, and this is the lowest that a search found in this cell."]}}